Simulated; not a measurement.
{"material": "amorphous Si₆₈B₂₀Al₁₂ oxide", "family": "silicate glasses and oxynitrides", "design": {"base": "Si", "second": "B", "second_percent": 20, "third": "Al", "third_percent": 12, "fourth": null, "fourth_percent": 0, "nitrogen": 0}, "nominal_atomic_percent": {"Al": 4.23, "B": 7.04, "O": 64.79, "Si": 23.94}, "method": "One cell of this glass, which learned potentials quenched from the melt and DFT then relaxed. One cell's values scatter about the glass's. Springs kept the hot anions from pairing. So fast a quench leaves more disorder than a real glass has, and the composition may really crystallise or unmix. VASP then calculated the cells in r²SCAN+rVV10 at one k-point, without spin. A cell counts as relaxed if no force is over 0.15 eV/Å. A learned potential proposes how the ions follow a strain or a field, and directions in which it slides are pinned. That can leave one cell's modulus a fifth too high. The moduli are Voigt's averages, an upper bound. Neighbours are counted within 1.32 times the cation's usual distance to its three nearest anions, and their means are over the cations. The mean bond length averages each kind of bond's median. The formation energy is from the elements' crystals and molecules, whose runs had their own cutoff and k-meshes, with no correction. The electrons' responses are plain r²SCAN's. The spectrum is of independent electrons on a finer mesh, with the empty bands raised by HSE06's shift. Tauc's line is fitted where α is 30,000 to 200,000 per cm, and no gap is given where it ends well below the cells' lowest transitions. The index is at 633 nm, from ε∞ in a finite field, with that spectrum's dispersion.", "check_against_measurements": {"summary": "Against measurements on dense films and bulk glasses of oxides and oxynitrides, this method's mean error, and its root-mean-square error in a change, were: density 1% low and 5% (45 cases); Young's modulus 18% low and 21% (29 cases); index 1% high and 3% (34 cases); dielectric constant κ 3% low and 37% (76 cases); Tauc gap 13% low and 23% (31 cases, and 1 with no value). Over amorphous materials of all sorts, they were 1% high and 2% for 50 bond lengths, and 1% high and 13% for 53 coordination numbers. No formation energy or thermal conductivity was compared.", "properties": {"density": {"bar": "met", "least_change_taken_as_resolved": "12%"}, "Young's modulus": {"bar": "missed, with an error in a change of 21% (23% among films), against a bar of 11% and 64% for predicting no change", "least_change_taken_as_resolved": "26%"}, "refractive index": {"bar": "missed, with an error in a change of 4.1% among films, against a bar of 3.5% and 19% for predicting no change", "least_change_taken_as_resolved": "7%"}, "dielectric constant κ": {"bar": "missed, with an error in a change of 37% (45% among films), against a bar of 15% and 90% for predicting no change", "least_change_taken_as_resolved": "57%"}, "Tauc gap": {"bar": "missed, with an error in a change of 23%, against a bar of 9% and 39% for predicting no change", "least_change_taken_as_resolved": "26%"}, "mean bond length": {"bar": "missed, with an error in a change of 2.7% among films, against a bar of 2% and 22% for predicting no change", "least_change_taken_as_resolved": "4%"}, "mean coordination number": {"bar": "missed, with an error in a change of 13% (15% among films), against a bar of 10% and 69% for predicting no change", "least_change_taken_as_resolved": "17%"}}}, "caution": "Some of these results are doubtful; see the notes after them.", "atoms_in_the_cell": {"Al": 3, "B": 7, "O": 63, "Si": 24}, "density_g_per_cm3": 2.125, "youngs_modulus_gpa": 61.07, "mean_coordination": 3.853, "mean_bond_length_angstrom": 1.59, "formation_energy_ev_per_atom": -2.873, "static_dielectric_constant": 3.81, "refractive_index": 1.458, "tauc_gap_ev": 7.579, "bulk_modulus_gpa": 43.843, "shear_modulus_gpa": 24.084, "electronic_dielectric_constant": 2.103, "hse06_gap_between_levels_at_gamma_ev": 6.61, "failures": [], "structure_from_the_learned_potential": {"cubic_cell_side_angstrom": 11.255, "positions_angstrom": {"Al": [[5.736, 9.081, 0.069], [8.307, 4.059, 11.214], [9.991, 0.153, 8.338]], "B": [[5.447, 4.791, 11.036], [5.226, 0.829, 7.729], [1.259, 8.382, 4.823], [0.246, 1.508, 10.89], [2.482, 7.195, 3.044], [7.932, 1.038, 4.712], [0.416, 2.017, 4.656]], "O": [[8.261, 2.075, 5.525], [7.044, 4.466, 6.392], [5.425, 6.515, 6.105], [2.772, 5.924, 2.588], [5.613, 10.954, 8.416], [9.77, 7.873, 3.366], [0.165, 0.616, 0.674], [4.246, 3.708, 2.459], [10.039, 9.722, 11.048], [7.267, 9.934, 11.103], [2.907, 3.631, 9.039], [7.957, 9.718, 3.107], [10.644, 1.094, 9.685], [9.698, 5.075, 0.365], [10.618, 2.786, 11.085], [4.694, 8.952, 6.936], [5.176, 0.819, 6.377], [9.511, 3.194, 3.167], [8.566, 8.098, 9.602], [10.861, 1.792, 5.727], [4.915, 1.941, 8.454], [4.211, 9.713, 0.673], [2.874, 8.257, 2.328], [4.308, 5.241, 0.372], [10.488, 5.518, 3.607], [1.516, 1.99, 10.475], [9.379, 8.494, 6.992], [9.944, 9.963, 4.866], [8.647, 10.567, 8.955], [5.452, 4.0, 9.951], [6.731, 5.133, 0.347], [5.009, 1.793, 3.988], [10.963, 10.54, 7.23], [9.465, 1.855, 7.826], [1.832, 7.281, 4.251], [5.436, 5.982, 2.594], [1.097, 4.677, 10.686], [8.049, 6.145, 2.471], [6.381, 7.707, 0.924], [8.51, 6.214, 5.093], [8.42, 6.219, 7.72], [6.657, 8.545, 4.997], [9.601, 4.139, 6.435], [5.395, 10.536, 4.061], [5.224, 8.635, 9.677], [0.626, 3.317, 4.287], [2.668, 10.92, 2.438], [6.825, 3.558, 3.308], [1.411, 9.632, 4.318], [0.149, 3.389, 8.687], [6.849, 8.373, 7.614], [1.367, 9.55, 0.649], [10.538, 10.113, 2.305], [4.854, 4.245, 4.927], [0.919, 0.985, 3.948], [4.699, 4.455, 7.512], [0.454, 4.066, 1.845], [0.438, 8.241, 5.905], [7.948, 2.781, 1.085], [3.12, 0.204, 4.994], [8.674, 3.453, 9.617], [7.561, 11.109, 5.281], [7.898, 1.199, 3.352]], "Si": [[4.099, 5.255, 2.005], [11.094, 4.296, 0.385], [5.509, 4.9, 6.222], [10.541, 9.35, 6.253], [5.263, 3.33, 3.661], [9.555, 9.46, 3.375], [5.848, 8.021, 6.26], [10.901, 4.024, 3.225], [1.464, 3.416, 9.692], [5.492, 9.361, 8.33], [6.69, 6.359, 1.637], [2.005, 11.056, 3.893], [2.821, 9.628, 1.442], [9.568, 2.527, 6.336], [6.896, 9.991, 4.286], [8.594, 9.637, 10.275], [11.168, 10.294, 0.815], [10.047, 2.667, 9.311], [8.441, 5.268, 6.403], [8.418, 7.8, 8.045], [8.053, 2.687, 2.662], [4.68, 0.508, 4.87], [9.166, 6.422, 3.62], [4.472, 3.463, 8.748]]}}, "structure_relaxed_by_dft": {"cubic_cell_side_angstrom": 11.283, "positions_angstrom": {"Al": [[5.746, 9.107, 0.067], [8.328, 4.068, 11.24], [10.011, 0.159, 8.366]], "B": [[5.467, 4.79, 11.07], [5.25, 0.827, 7.745], [1.251, 8.418, 4.823], [0.239, 1.503, 10.923], [2.49, 7.222, 3.044], [7.955, 1.043, 4.725], [0.413, 2.026, 4.658]], "O": [[8.282, 2.073, 5.549], [7.063, 4.475, 6.421], [5.46, 6.526, 6.128], [2.799, 5.95, 2.592], [5.638, 10.976, 8.432], [9.776, 7.902, 3.403], [0.148, 0.614, 0.683], [4.26, 3.72, 2.485], [10.061, 9.749, 11.077], [7.284, 9.951, 11.134], [2.926, 3.606, 9.069], [7.97, 9.746, 3.116], [10.662, 1.092, 9.715], [9.72, 5.088, 0.352], [10.638, 2.793, 11.113], [4.711, 8.964, 6.962], [5.188, 0.811, 6.392], [9.53, 3.218, 3.185], [8.592, 8.129, 9.62], [10.879, 1.809, 5.728], [4.944, 1.945, 8.465], [4.218, 9.741, 0.666], [2.883, 8.283, 2.321], [4.331, 5.24, 0.385], [10.51, 5.543, 3.599], [1.513, 1.982, 10.506], [9.388, 8.527, 6.996], [9.959, 10.006, 4.878], [8.667, 10.601, 8.984], [5.47, 3.995, 9.985], [6.754, 5.145, 0.347], [5.042, 1.79, 4.002], [10.978, 10.574, 7.253], [9.504, 1.862, 7.848], [1.819, 7.313, 4.243], [5.465, 5.991, 2.595], [1.104, 4.667, 10.712], [8.074, 6.169, 2.465], [6.387, 7.721, 0.914], [8.522, 6.211, 5.097], [8.444, 6.247, 7.728], [6.677, 8.573, 5.023], [9.619, 4.148, 6.458], [5.404, 10.557, 4.076], [5.25, 8.659, 9.703], [0.623, 3.329, 4.284], [2.671, 10.946, 2.442], [6.846, 3.561, 3.321], [1.422, 9.671, 4.329], [0.159, 3.381, 8.709], [6.872, 8.398, 7.638], [1.364, 9.581, 0.659], [10.558, 10.126, 2.312], [4.879, 4.248, 4.951], [0.924, 0.991, 3.957], [4.718, 4.467, 7.547], [0.442, 4.081, 1.844], [0.425, 8.284, 5.906], [7.981, 2.798, 1.09], [3.128, 0.216, 5.001], [8.696, 3.462, 9.637], [7.569, 11.139, 5.29], [7.938, 1.208, 3.363]], "Si": [[4.121, 5.263, 2.018], [11.118, 4.307, 0.382], [5.526, 4.908, 6.251], [10.554, 9.388, 6.266], [5.283, 3.332, 3.682], [9.571, 9.491, 3.39], [5.869, 8.037, 6.282], [10.925, 4.045, 3.232], [1.477, 3.409, 9.714], [5.513, 9.383, 8.352], [6.714, 6.375, 1.629], [2.012, 11.095, 3.9], [2.826, 9.655, 1.442], [9.589, 2.534, 6.355], [6.908, 10.015, 4.299], [8.614, 9.667, 10.304], [11.187, 10.317, 0.823], [10.072, 2.671, 9.336], [8.459, 5.28, 6.419], [8.444, 7.828, 8.062], [8.079, 2.698, 2.672], [4.693, 0.509, 4.886], [9.183, 6.441, 3.628], [4.495, 3.461, 8.774]]}}, "notes_on_the_results": {"known_limit": "Over the 6 cells of amorphous Si₆₈B₂₀Al₁₂ oxide, 3 of the 42 B atoms have only two neighbours. The learned potential's fast quench often leaves such atoms, so boron's coordination here, and the properties that depend on it, needn't be a real glass's."}, "run_times": ["melt and quench on the learned potential PET-MAD-S 1.6 (with VASP's single points, to correct its pressure), 6 runs (97 to 102 atoms): 2,914 to 9,785 s each on 4 vCPUs (AMD EPYC, Intel Xeon).", "r²SCAN+rVV10 relaxation in VASP, 6 runs (97 to 102 atoms): 234 to 694 s each on 16 vCPUs (AMD EPYC, Intel Xeon).", "r²SCAN response to a field in VASP, 4 runs (97 to 102 atoms): 774 to 1,760 s each on 16 vCPUs (AMD EPYC, Intel Xeon).", "r²SCAN+rVV10 force constants in VASP, 4 runs (97 to 102 atoms): 660 to 784 s each on 16 vCPUs (AMD EPYC, Intel Xeon).", "r²SCAN+rVV10 elastic constants in VASP, 6 runs (97 to 102 atoms): 693 to 1,325 s each on 16 vCPUs (AMD EPYC, Intel Xeon).", "HSE06 levels in VASP, 4 runs (97 to 102 atoms): 106 to 163 s each on 16 vCPUs (AMD EPYC, Intel Xeon).", "r²SCAN optical spectrum in VASP, 4 runs (97 to 102 atoms): 381 to 656 s each on 16 vCPUs (AMD EPYC, Intel Xeon).", "r²SCAN response to a field in VASP (again, by damped steps, as the Born charges had missed their sum rule), 3 runs (97 to 102 atoms): 944 to 2,067 s each on 16 vCPUs (AMD EPYC, Intel Xeon)."]}